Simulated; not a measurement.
{"title": "Dissociative adsorption, on bare GaAs(110): SiMe₃(NMe₂) dissociates at its bond to NMe₂", "sort": "dissociative adsorption", "process": "Steps of this sort occur in an inhibitor's adsorption for area-selective deposition. These molecules and this surface are one of many combinations that were calculated for comparison, and need not be a working process.", "equation": "SiMe₃(NMe₂) → SiMe₃* + NMe₂*", "notation": "A star marks what is bound to the surface. Me is methyl and NMe₂ is dimethylamido.", "surface": "bare GaAs(110)", "molecules": ["SiMe₃(NMe₂), (dimethylamino)trimethylsilane (DMATMS)"], "series": [{"series": "on several surfaces: SiMe₃(NMe₂) dissociates at its bond to NMe₂", "what_changes": "the surface", "here": "bare GaAs(110)"}], "method": {"slab": "The slab was cut from the bulk crystal, with 5 atomic layers and a bare, relaxed back. The lowest 2 are held. The cell has r²SCAN+rVV10's own lattice constants. For this record DFT relaxed all but the 24 held atoms of the slab's 60 (Ga₃₀As₃₀), in a periodic cell of 11.98 by 11.30 Å at 90° (1.35 nm²) that is 27.5 Å high.", "dft": "Plane-wave PAW DFT in our DFT code, with a cutoff of 510 eV (around which the plane waves fade out), a 2×2 mesh of k-points shifted from Γ by 0.5 and 0.5 of a step, Gaussian smearing of 0.01 eV and a dipole correction. Each gas is one molecule in a box, at the same cutoff. Structures were converged on r²SCAN+rVV10's own forces, to 0.03 eV/Å unless a doubt says otherwise, by our optimiser, in which a learned potential only chooses the next point. Each energy is then a single point with a search for lower electronic states, magnetic ones included. The values in HSE06-D3(BJ), rev-vdW-DF2, RPBE and ωB97M-V are such single points on r²SCAN+rVV10's structures, and not those methods' own minima or saddles. RPBE has no dispersion term, so can put a state that dispersion binds, as it does a large adsorbed molecule, far too high.", "search": "Paths were searched with the potential PET-MAD (PET-MAD-S 1.6, learned from r²SCAN without spin), with D3(BJ) added. From 2 choices of reacting atoms it relaxed 218 poses with the bonds half made, tried to climb from 33 of them to saddles, and drove the bonds from 20 other starts, and found 30 paths, repeats included. The choices were of these sorts: with the molecule's Si brought to an As atom bonded to three Ga, and its N to a Ga atom bonded to three As, across the bond between those; with the molecule's Si brought to an As atom bonded to four Ga, and its N to a Ga atom bonded to three As, across the bond between those. A second learned potential made 137 further searches for saddles and relaxed 200 poses of the adsorbed gas. The path that is given began as the second potential's proposal. 3 of the lowest paths were then tried in DFT. The record gives one that runs downhill from the gas if there is one, and otherwise the lowest, preferring those without side reactions. Each saddle has a negative curvature in DFT, and was followed down on both sides. A lower path, or another reaction altogether, may exist. Any barrier between the gas and the path's start wasn't searched for in DFT.", "zero_point_terms": "They are harmonic, from the vibrations of 13 atoms at and around the reacting bonds, with all the others held. Each is for r²SCAN+rVV10's own states, and needn't suit a method whose value is between others. None is given for a value whose free molecule isn't wholly among those atoms.", "warnings": "The optimiser's points go through the program's interface for dynamics, which can warn of a trajectory's energy whenever the search jumps to an unrelated structure. A real change of electronic state at a given structure shows against its single point, and is then listed as a doubt."}, "known_errors": ["This sort of step missed our check against measurements. Against 2 measured activation energies of water's and methanol's sticking on Si(001), with zero-point terms added, r²SCAN+rVV10 was off by 0.45 eV on average (123% of their mean size), and too low in each. On the same structures the error was 0.27 eV (74%) in HSE06-D3(BJ), 0.33 eV (92%) in rev-vdW-DF2, 0.15 eV (40%) in RPBE. An apparent activation energy of sticking is only a rough measure of the saddle's energy from the gas. No precursor was checked.", "In 97 random steps of this kind, searched with one potential, a second search with twice the tries found a path more than 0.1 eV lower, or one with no barrier, in 16, where barriers averaged 0.9 eV. Three slower ones hadn't ended, and neither search can find a mechanism that wasn't among its routes.", "On our structures, mostly of non-metals, VASP's single points repeated 133 of r²SCAN+rVV10's barriers to 0.008 eV on average (1% of their mean size), and 159 reaction energies to 0.012 eV (1%). A finer k-mesh moved such values by under 0.01 eV on average (under 1%), and by 0.17 eV at most.", "Energies are electronic ones, extrapolated to no smearing, with no zero-point, thermal or entropy terms and no spin–orbit coupling. They hold for this slab and coverage, and the slab's size wasn't varied for this case."], "reacting_bonds": {"site_and_mechanism": "with the molecule's Si brought to an As atom bonded to three Ga, and its N to a Ga atom bonded to three As, across the bond between those", "bonds_to_form": ["Si61–As60", "N75–Ga50"], "bonds_to_break": ["Si61–N75"], "bonds_free_to_break_or_stay": ["As60–Ga50"]}, "outcome": "One saddle was found on the path.", "values": [{"quantity": "barrier", "definition": "The energy of the saddle less that of the path's start.", "eV": {"r²SCAN+rVV10": 1.34, "HSE06-D3(BJ)": 1.28, "rev-vdW-DF2": 1.27, "RPBE": 1.31, "ωB97M-V": 1.46}, "agreement": "The slab's 4 methods with dispersion span 0.19 eV, or 14% of r²SCAN+rVV10's value.", "zero_point_term_to_add_eV": {"r²SCAN+rVV10": -0.03}}, {"quantity": "saddle's energy from the gas", "definition": "The energy of the saddle less that of the reactants apart. It's negative where the saddle lies below the gas's level.", "eV": {"r²SCAN+rVV10": 0.28, "HSE06-D3(BJ)": 0.09, "rev-vdW-DF2": 0.46, "RPBE": 1.8, "ωB97M-V": 0.27}, "agreement": "The slab's 4 methods with dispersion agree on the sign, and span 0.37 eV, or 132% of r²SCAN+rVV10's value. RPBE, without dispersion, has the same sign as r²SCAN+rVV10."}, {"quantity": "reverse barrier", "definition": "The energy of the saddle less that of the path's end.", "eV": {"r²SCAN+rVV10": 0.86, "HSE06-D3(BJ)": 0.98, "rev-vdW-DF2": 0.82, "RPBE": 0.91, "ωB97M-V": 0.91}, "agreement": "The slab's 4 methods with dispersion span 0.16 eV, or 19% of r²SCAN+rVV10's value.", "zero_point_term_to_add_eV": {"r²SCAN+rVV10": -0.01}}, {"quantity": "largest rise", "definition": "Each method's own largest rise from one state to a later one, between the reactants and the products, among the states that it calculated. In r²SCAN+rVV10 it's from the path's start to the saddle.", "eV": {"r²SCAN+rVV10": 1.34, "HSE06-D3(BJ)": 1.28, "rev-vdW-DF2": 1.27, "RPBE": 1.8, "ωB97M-V": 1.46}, "agreement": "The slab's 4 methods with dispersion span 0.19 eV, or 14% of r²SCAN+rVV10's value.", "zero_point_term_to_add_eV": {"r²SCAN+rVV10": -0.03}}, {"quantity": "adsorption energy", "definition": "The energy of the path's start less that of the reactants apart. It's negative where the gas binds, before it reacts. Only places near the reacting sites were searched.", "eV": {"r²SCAN+rVV10": -1.06, "HSE06-D3(BJ)": -1.19, "rev-vdW-DF2": -0.81, "RPBE": 0.48, "ωB97M-V": -1.19}, "agreement": "The slab's 4 methods with dispersion agree on the sign, and span 0.38 eV, or 36% of r²SCAN+rVV10's value. RPBE, without dispersion, has the opposite sign to r²SCAN+rVV10."}, {"quantity": "reaction energy", "definition": "The energy of the path's end less that of the reactants apart. It's negative where the step releases energy. The product is the minimum in which this path ends, and may not be the lowest.", "eV": {"r²SCAN+rVV10": -0.58, "HSE06-D3(BJ)": -0.89, "rev-vdW-DF2": -0.36, "RPBE": 0.89, "ωB97M-V": -0.64}, "agreement": "The slab's 4 methods with dispersion agree on the sign, and span 0.53 eV, or 91% of r²SCAN+rVV10's value. RPBE, without dispersion, has the opposite sign to r²SCAN+rVV10."}], "notes": ["A separate search over sites and conformers found no product of this equation alone that lies more than 0.05 eV below this path's.", "No rate is given, since the barrier or the vibrations that were calculated don't support one."], "states": {"about": "All of these are r²SCAN+rVV10's, unless a key names another method. An atom's number is its place in the cell, and a bonded neighbour is any atom within about 1.3 times the sum of the covalent radii, which at a saddle can be a mere contact. Energies count from the surface before the step, with any arriving gas far away. An imaginary wavenumber is from DFT's curvature along a direction that the optimiser's model gave, so its size is a lower limit. A slab's gap and edges are those of the whole thin slab at its k-points, surface states and underside included, so they aren't the material's own. Those points omit Γ, so they can overstate even the slab's gap, and serve only to compare states. Where a molecule has no bound empty level, its LUMO is a state of its box. The dipole is the whole cell's, and is positive where its positive end is on top.", "in_order": [{"state": "the surface before the step", "is": "a minimum", "lengths_Å": {"As60–Ga50": 2.42}, "bonded_neighbours_Å": {"Ga50": "As44 2.41, As60 2.42, As56 2.42", "As60": "Ga50 2.42, Ga54 2.42, Ga37 2.47"}, "bader_charges_e": {"Ga50": 0.68, "As60": -0.63}, "gap_eV": {"r²SCAN+rVV10": 1.69, "HSE06-D3(BJ)": 2.03}, "band_edges_from_the_vacuum_eV": {"r²SCAN+rVV10": {"highest_filled": -5.54, "lowest_empty": -3.85}, "HSE06-D3(BJ)": {"highest_filled": -5.7, "lowest_empty": -3.67}}, "dipole_e_Å": 0.0}, {"state": "the arriving gas", "is": "a molecule of SiC₅H₁₅N", "lengths_Å": {"Si61–N75": 1.73}, "bonded_neighbours_Å": {"Si61": "N75 1.73, C66 1.87, C62 1.87, C70 1.88", "N75": "C76 1.45, C74 1.45, Si61 1.73"}, "bader_charges_e": {"Si61": 3.02, "N75": -1.51}, "homo_lumo_gap_eV": {"r²SCAN+rVV10": 4.76, "HSE06-D3(BJ)": 5.12}}, {"state": "the path's start", "is": "a minimum", "energy_eV": -1.06, "lengths_Å": {"Si61–As60": 3.81, "N75–Ga50": 2.17, "Si61–N75": 1.83, "As60–Ga50": 2.45}, "bonded_neighbours_Å": {"Ga50": "N75 2.17, As56 2.44, As60 2.45, As44 2.53", "As60": "Ga54 2.41, Ga37 2.43, Ga50 2.45", "Si61": "N75 1.83, C62 1.86, C66 1.86, C70 1.87", "N75": "C76 1.48, C74 1.49, Si61 1.83, Ga50 2.17"}, "bader_charges_e": {"Ga50": 0.86, "As60": -0.7, "Si61": 2.98, "N75": -1.45, "sum over the atoms from the gas": 0.07}, "gap_eV": {"r²SCAN+rVV10": 1.68, "HSE06-D3(BJ)": 2.03}, "dipole_e_Å": 0.76}, {"state": "the saddle", "is": "a saddle", "energy_eV": 0.28, "lengths_Å": {"Si61–As60": 2.66, "N75–Ga50": 2.03, "Si61–N75": 2.2, "As60–Ga50": 2.41}, "angles_deg": {"N75–Si61–As60": 74, "Ga50–As60–Si61": 83, "Si61–N75–Ga50": 106, "As60–Ga50–N75": 83}, "imaginary_wavenumber_per_cm": 85, "bonded_neighbours_Å": {"Ga50": "N75 2.03, As60 2.41, As56 2.44, As44 2.48", "As60": "Ga54 2.40, Ga50 2.41, Ga37 2.42, Si61 2.66", "Si61": "C62 1.87, C70 1.89, C66 1.92, N75 2.20, As60 2.66", "N75": "C76 1.47, C74 1.47, Ga50 2.03, Si61 2.20"}, "bader_charges_e": {"Ga50": 0.93, "As60": -0.82, "Si61": 2.68, "N75": -1.27, "sum over the atoms from the gas": -0.06}, "gap_eV": {"r²SCAN+rVV10": 1.64, "HSE06-D3(BJ)": 2.01}, "dipole_e_Å": 0.38}, {"state": "the path's end", "is": "a minimum", "energy_eV": -0.58, "lengths_Å": {"Si61–As60": 2.38, "N75–Ga50": 1.87, "Si61–N75": 3.99, "As60–Ga50": 2.54}, "bonded_neighbours_Å": {"Ga50": "N75 1.87, As56 2.44, As44 2.51, As60 2.54", "As60": "Si61 2.38, Ga54 2.42, Ga37 2.48, Ga50 2.54", "Si61": "C70 1.86, C62 1.87, C66 1.87, As60 2.38", "N75": "C76 1.44, C74 1.45, Ga50 1.87"}, "bader_charges_e": {"Ga50": 1.05, "As60": -1.01, "Si61": 2.72, "N75": -1.24, "sum over the atoms from the gas": 0.0}, "gap_eV": {"r²SCAN+rVV10": 1.36, "HSE06-D3(BJ)": 1.99}, "dipole_e_Å": 0.37}]}, "structures": {"about": "Positions in Å of the reacting groups and the atoms that hold them, with the vacuum along +z. The slab is periodic in its plane, so two bonded atoms may be printed a cell apart. The minima and saddles are r²SCAN+rVV10's.", "the path's start": "Ga37 2.00 8.41 12.24; As44 4.00 4.30 12.41; Ga50 4.05 6.04 14.24; Ga54 0.01 6.08 13.78; As56 6.08 7.39 14.39; As60 1.97 7.33 14.42; Si61 3.62 6.11 17.63; C62 4.20 7.87 17.48; H63 3.73 8.39 16.65; H64 3.93 8.39 18.40; H65 5.28 7.94 17.36; C66 1.77 5.98 17.80; H67 1.47 6.61 18.64; H68 1.46 4.96 18.04; H69 1.23 6.32 16.92; C70 4.38 5.34 19.16; H71 4.19 4.27 19.24; H72 3.93 5.82 20.04; H73 5.46 5.50 19.22; C74 5.60 4.71 16.41; N75 4.18 5.12 16.20; C76 3.37 3.89 16.08; H77 6.21 5.59 16.64; H78 5.98 4.24 15.50; H79 5.67 3.99 17.22; H80 2.35 4.14 15.77; H81 3.33 3.33 17.02; H82 3.81 3.24 15.33", "the saddle": "Ga37 1.98 8.54 12.20; As44 4.01 4.24 12.36; Ga50 4.08 5.93 14.19; Ga54 -0.07 6.02 13.73; As56 6.08 7.31 14.41; As60 2.00 7.14 14.17; Si61 2.51 7.42 16.77; C62 4.01 8.51 17.05; H63 4.20 9.13 16.17; H64 3.73 9.19 17.86; H65 4.94 8.02 17.31; C66 1.14 8.76 16.71; H67 1.05 9.26 17.68; H68 0.16 8.34 16.45; H69 1.39 9.51 15.95; C70 1.89 6.52 18.31; H71 0.94 6.04 18.12; H72 1.70 7.30 19.06; H73 2.56 5.79 18.77; C74 4.75 5.34 16.99; N75 3.59 5.62 16.13; C76 2.70 4.44 16.21; H77 5.52 6.10 16.85; H78 5.18 4.37 16.74; H79 4.47 5.33 18.05; H80 1.83 4.58 15.57; H81 2.37 4.26 17.23; H82 3.23 3.55 15.86", "the path's end": "Ga37 2.01 8.47 12.25; As44 4.01 4.29 12.33; Ga50 4.24 5.72 14.38; Ga54 -0.11 5.97 13.77; As56 6.06 7.33 14.44; As60 2.04 6.99 14.23; Si61 1.76 8.16 16.29; C62 3.44 8.78 16.81; H63 3.89 9.43 16.05; H64 3.35 9.36 17.73; H65 4.13 7.95 16.98; C66 0.59 9.60 16.12; H67 0.36 10.01 17.10; H68 -0.35 9.32 15.63; H69 1.08 10.39 15.55; C70 1.08 6.93 17.51; H71 0.10 6.56 17.21; H72 0.97 7.41 18.49; H73 1.75 6.08 17.63; C74 5.40 4.81 16.87; N75 4.19 4.99 16.10; C76 3.17 4.07 16.53; H77 6.18 5.50 16.55; H78 5.80 3.79 16.80; H79 5.20 5.01 17.94; H80 2.24 4.23 15.97; H81 2.95 4.21 17.60; H82 3.46 3.02 16.39"}, "run_times": ["search for the step's paths with the learned potential PET-MAD and D3(BJ) (82 atoms): 1,430 s on 16 vCPUs (AMD EPYC).", "first guesses at the step's saddles with the learned potential PET-MAD and D3(BJ) (82 atoms): 198 s on 16 vCPUs (AMD EPYC).", "searches for saddles and their ends with a learned potential, and not DFT, 3 runs (82 atoms): 11 to 153 s each on one shared H100.", "turning groups about their bonds, with no energies: 2 s on 4 vCPUs (Intel Xeon).", "relaxations with a learned potential, and not DFT, 2 runs (82 atoms): 23 to 44 s each on one shared H100.", "checks of the proposed structures with the learned potential PET-MAD and D3(BJ), 2 runs (82 atoms): 16 to 95 s each on 8 vCPUs (AMD EPYC, Intel Xeon).", "r²SCAN+rVV10 relaxation in our DFT code, with the learned potential PET-MAD choosing the steps, 8 runs (60 to 82 atoms): 75 to 387 s each on 16 vCPUs (AMD EPYC, AMD EPYC 9755, Intel Xeon).", "r²SCAN+rVV10 single point in our DFT code, with a search for lower electronic states, 11 runs (60 to 82 atoms): 125 to 791 s each on 16 vCPUs (AMD EPYC, Intel Xeon).", "r²SCAN+rVV10 relaxation of a molecule in our DFT code, with the learned potential PET-MAD choosing the steps (22 atoms): 36 s on 8 vCPUs (AMD EPYC).", "r²SCAN+rVV10 single point of a molecule in our DFT code, with a search for lower electronic states (22 atoms): 35 s on 8 vCPUs (AMD EPYC).", "r²SCAN+rVV10 search for saddles and their ends in our DFT code, with the learned potential PET-MAD choosing the steps (82 atoms): 2,689 s on 16 vCPUs (Intel Xeon).", "search for the lowest product with the learned potential PET-MAD and D3(BJ) (82 atoms): 356 s on 16 vCPUs (AMD EPYC).", "rev-vdW-DF2 single point of a molecule in our DFT code, with a search for lower electronic states (22 atoms): 20 s on 8 vCPUs (AMD EPYC).", "RPBE single point of a molecule in our DFT code, with a search for lower electronic states (22 atoms): 12 s on 8 vCPUs (AMD EPYC).", "HSE06-D3(BJ) single point of a molecule in our DFT code, with a search for lower electronic states (22 atoms): 12 s on one H200.", "ωB97M-V single point of a molecule in our DFT code, with a search for lower electronic states (22 atoms): 13 s on one H200.", "rev-vdW-DF2 single point in our DFT code, with a search for lower electronic states (60 atoms): 87 s on 16 vCPUs (AMD EPYC).", "RPBE single point in our DFT code, with a search for lower electronic states (60 atoms): 103 s on 16 vCPUs (AMD EPYC).", "HSE06-D3(BJ) single point in our DFT code, with a search for lower electronic states (60 atoms): 18 s on one H200.", "ωB97M-V single point in our DFT code, with a search for lower electronic states (60 atoms): 56 s on one H200.", "rev-vdW-DF2 single points on 3 structures in our DFT code, with a search for lower electronic states (82 atoms): 348 s on 16 vCPUs (AMD EPYC).", "RPBE single points on 3 structures in our DFT code, with a search for lower electronic states (82 atoms): 667 s on 16 vCPUs (Intel Xeon).", "HSE06-D3(BJ) single points on 3 structures in our DFT code, with a search for lower electronic states (82 atoms): 2,624 s on 16 vCPUs (AMD EPYC).", "ωB97M-V single points on 3 structures in our DFT code, with a search for lower electronic states (82 atoms): 8,278 s on 16 vCPUs (AMD EPYC).", "r²SCAN+rVV10 force constants by finite differences in our DFT code, 4 runs (60 to 82 atoms): 773 to 2,352 s each on 16 vCPUs (AMD EPYC, Intel Xeon).", "r²SCAN+rVV10 force constants by finite differences in our DFT code (22 atoms): 260 s on 8 vCPUs (AMD EPYC)."]}